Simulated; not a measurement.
{"formula": "MgHfZrZn", "space_group": "P4mm", "property": "relaxed structure and formation energy", "method": {"name": "r²SCAN", "program": "dft", "known_error": "On alloys and other crystals with few anions or none in our tests, it missed measured formation enthalpies by 0.05 eV per atom and volumes by 1.5% on average. Its competing phases and elements may have used any of our builds. Put on one zero, their energies agreed within 0.13 meV per atom in nine of ten, but about one magnetic run in fifty ended in another state."}, "notes": ["A learned potential took the relaxation's first steps, and DFT finished it. No distortion of lower symmetry was looked for, except any that an order of spins or orbitals brings, so the crystal may be unstable against one.", "The values with spin–orbit coupling rest on a further run, with no atom moved and the spins started along c. All the others leave it out.", "The hull is built from a list of measured and predicted phases of these elements, in the same method. Most of those were relaxed by a learned potential and then loosely by DFT, which in a few left the potential's cell as it was.", "In our tests the cohesive energies of 22 transition metals missed by 0.4 eV per atom on average, and a compound carries its elements' errors in proportion.", "The states at the Fermi level are averaged over about 0.1 eV.", "Our list of phases has no other structure of this formula, so none was compared."], "caution": "Some of these results are doubtful; see the notes after them.", "values": {"formation_energy_eV_per_atom": -0.099, "energy_above_hull_meV_per_atom": 66, "cohesive_energy_eV_per_atom": 3.91, "band_gap_eV": 0.0, "states_at_fermi_level_per_eV_per_atom": 0.78, "unenhanced_sommerfeld_coefficient_mJ_per_K2_per_mol_of_atoms": 1.84, "density_g_per_cm3": 7.39, "volume_Å3_per_atom": 20.18, "magnetic_order": "ferromagnetic", "kind_of_order_is_decided_in_this_method": false, "net_moment_μB_per_formula_unit": 0.15, "formation_energy_with_spin_orbit_eV_per_atom": -0.098, "band_gap_with_spin_orbit_eV": 0.0, "states_at_fermi_level_with_spin_orbit_per_eV_per_atom": 0.8, "dimensions_of_bonding": 3, "is_polar": true, "nearest_neighbours_Å": {"Mg–Zn": 2.8, "Zr–Zn": 2.94, "Hf–Hf": 3.13}, "neighbours": {"Mg": "4 Zn at 2.80 Å, 4 Mg at 3.13 Å and 4 Hf at 3.24 Å", "Hf": "4 Hf at 3.13 Å, 4 Zr at 3.14 Å and 4 Mg at 3.24 Å [cuboctahedron]", "Zr": "4 Zn at 2.94 Å, 4 Zr at 3.13 Å and 4 Hf at 3.14 Å [cuboctahedron]", "Zn": "4 Mg at 2.80 Å, 4 Zr at 2.94 Å and 4 Zn at 3.13 Å [cuboctahedron]"}, "shortest_distances_of_other_pairs_Å": {"Mg–Zr": 3.65}, "lowest_mixture_of_other_formulas": [{"formula": "MgHf", "space_group": "P4/nmm", "share_of_atoms": 0.5, "formation_energy_eV_per_atom": -0.007, "structure_is_from": "Alexandria"}, {"formula": "ZrZn", "space_group": "Pm-3m", "share_of_atoms": 0.5, "formation_energy_eV_per_atom": -0.322, "structure_is_from": "the Materials Project"}], "energy_above_that_mixture_meV_per_atom": 66}, "structure": {"cell": {"a": 3.131, "c": 8.232}, "sites": [["Mg", "1a", 0, 0, 0], ["Hf", "1b", 0.5, 0.5, 0.287], ["Zr", "1a", 0, 0, 0.5565], ["Zn", "1b", 0.5, 0.5, 0.7914]], "relaxed_in": "r²SCAN", "before_relaxation": {"source": "a calculated one from the Alexandria database", "space_group": "P4mm", "cell": {"a": 3.136, "c": 8.316}, "sites": [["Mg", "1a", 0, 0, 0], ["Hf", "1b", 0.5, 0.5, 0.2832], ["Zr", "1a", 0, 0, 0.5513], ["Zn", "1b", 0.5, 0.5, 0.7886]]}}, "notes_on_the_results": {"notes": ["The formation energy is relative to hcp Mg, hcp Hf, ω-Zr (lower in r²SCAN than its usual form) and hcp Zn.", "The magnetic order is undecided, since the lowest states are too close to rank with confidence. DFT often gives a metal weak moments that the real one lacks, so this one's may not be real."]}, "run_times": {"relaxation_and_ground_state": ["The learned potential PET-MAD, first guess at the structure, which DFT may not use (4 atoms): 13 s on 4 vCPUs (AMD EPYC).", "r²SCAN single point, 11 runs: from 4 s (4 atoms, 512 k-points, light settings) to 41 s (8 atoms, 192 k-points, spin-polarised, light settings) on 4 vCPUs, summing to 3.0 min.", "r²SCAN relaxation (4 atoms, 432 k-points, 5 steps): 17 s on 4 vCPUs (Intel Xeon).", "r²SCAN relaxation, 3 runs (4 atoms, 2,560 k-points, 6 steps): from 13 s to 70 s (spin-polarised) on 16 vCPUs, summing to 1.7 min.", "r²SCAN single point with band energies (4 atoms, 2,560 k-points, bands at 256 k-points, spin-polarised): 27 s on 16 vCPUs (Intel Xeon).", "r²SCAN single point with density of states (4 atoms, 2,000 k-points, spin-polarised): 23 s on 16 vCPUs (Intel Xeon).", "r²SCAN+SOC single point with density of states (4 atoms, 2,000 k-points): 38 s on 16 vCPUs (AMD EPYC).", "Together these used 65 vCPU-minutes."]}}